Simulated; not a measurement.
{"formula": "Sc2Rh3Pt3", "space_group": "Pmmm", "property": "plasma frequency and Fermi velocity", "method": {"name": "r²SCAN", "program": "The DFT code and BoltzTraP2 26.3.1", "known_error": "In our tests on 28 metals, its plasma frequencies missed the measured ones by 13% in the median and were mostly too high, most of all in the magnets Fe and FeSn, at 1.7 and 2.6 times the measured."}, "notes": ["BoltzTraP2 interpolated the bands from 5202 irreducible k-points. The sums over the Fermi surface are at 300 K, without spin–orbit coupling. The plasma frequency is Drude's, unscreened. All electrons are taken to have one mean free path λ, which isn't calculated. Correlations that make electrons heavier are left out."], "values": {"plasma_frequency_eV": 5.63, "rms_fermi_velocity_1e5_m_per_s": 5.07, "resistivity_times_mean_free_path_1e-16_ohm_m2": 8.31, "lowest_plasma_frequency_eV": 5.45, "highest_plasma_frequency_eV": 5.77, "resistivity_times_mean_free_path_along_best_axis_1e-16_ohm_m2": 7.87, "resistivity_times_mean_free_path_along_worst_axis_1e-16_ohm_m2": 9.35}, "structure": {"cell": {"a": 3.933, "b": 3.969, "c": 7.809}, "sites": [["Sc", "2q", 0, 0, 0.2467], ["Rh", "1b", 0.5, 0, 0], ["Rh", "1d", 0.5, 0, 0.5], ["Rh", "1e", 0, 0.5, 0], ["Pt", "1g", 0, 0.5, 0.5], ["Pt", "2t", 0.5, 0.5, 0.2479]], "relaxed_in": "r²SCAN", "starting_structure": "a calculated one from the Alexandria database"}, "ground_state": {"method": "r²SCAN", "program": "dft", "energy_above_hull_meV_per_atom": 0, "magnetic_order": "none"}, "notes_on_the_results": {"notes": ["The plasma frequency is 5.77 eV along a, 5.67 along b and 5.45 along c, with a root mean square of 5.63. On their own k-mesh, these sums have 0.72 states per eV and atom at the Fermi level.", "The resistivity times λ is 7.87 × 10⁻¹⁶ Ω m² along b, 7.88 along a and 9.35 along c, with a harmonic mean of 8.31."]}, "run_times": {"this_property": ["r²SCAN single point with band energies (8 atoms, 392 k-points, bands at 117 k-points): 20 s on 4 vCPUs (AMD EPYC).", "r²SCAN single point with band energies, 13 runs (8 atoms, 392 k-points): from 11 s (bands at 276 k-points) to 19 s (bands at 1,040 k-points) on 16 vCPUs (AMD EPYC), summing to 3.3 min.", "BoltzTraP2, band interpolation and Boltzmann transport, 4 runs (8 atoms, 8 bands): from 8 s (729 irreducible k-points) to 20 s (1,872 irreducible k-points) on 4 vCPUs, summing to 47 s.", "BoltzTraP2, band interpolation and Boltzmann transport (8 atoms, 8 bands, 5,202 irreducible k-points): 96 s on 32 vCPUs (AMD EPYC).", "Together these used 1.8 vCPU-hours."]}}